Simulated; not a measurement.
{"formula": "AlF3", "space_group": "R-3c", "property": "a calculation that gave no result", "of": {"calculation": "a search for hops in a learned potential", "settings": {"ion": "Al", "by": "interstitial"}}, "method": {"name": "a search for hops in a learned potential, for the crystal as relaxed in r²SCAN", "program": "UPET 0.3.1, and the DFT code"}, "notes": ["The remaining notes are on the crystal's structure and ground state.", "The gap of a halide in r²SCAN is typically 25 to 35% too narrow, by our tests."], "structure": {"cell": {"a": 4.883, "c": 12.482}, "sites": [["Al", "6b", 0, 0, 0], ["F", "18e", 0.4134, 0, 0.25]], "relaxed_in": "r²SCAN", "starting_structure": "a measured one from the Crystallography Open Database"}, "ground_state": {"method": "r²SCAN", "program": "dft", "energy_above_hull_meV_per_atom": 0, "magnetic_order": "none"}, "notes_on_the_results": {"notes": ["No barrier is given for interstitial Al, since the search in the learned potential failed to reach the saddle of a hop that may decide the barrier, and a second search, in PET-OMat, gave no sound path either. So DFT had no sound path to calculate. The search ran in the learned potential PET-MAD, in a supercell of 64 atoms that repeats every 9.8 Å, with the crystal's lattice held. The interstitial and its saddles were then relaxed again in a cell of 256 atoms (14.0 Å), whose energies are given. The potential has no notion of charge. The interstitial can rest in several forms. Form A is at (0.00, 0.00, 0.25), with 9 F at 2.22 to 2.59 Å, 3 more F at 2.86 Å and 8 Al at 3.10 to 3.17 Å. Form B, which is 0.62 eV higher, is a pair of Al atoms 2.32 Å apart that share one Al site. Energies are counted from the interstitial's lowest form. The interstitial's lowest hop is one from form A to form B, in which 2 atoms move together, by 2.52 and 1.33 Å, with its saddle at 1.34 eV in the smaller cell. A saddle that is given only for the smaller cell couldn't be followed into the larger. Of 4 candidate hops, 1 was followed to a saddle. As the potential relaxes them, without DFT, the hops that it followed to a saddle cross the crystal in all three directions at 1.34 eV, which fails a check and may be far off. That figure doesn't count as a value. Halfway along, and roughly relaxed by the potential in the smaller cell, one hop whose saddle wasn't reached lies at 1.29 eV. The search broke down there, so that is no result. Every barrier, place, length and energy here, but the perfect crystal's, comes from structures that the learned potential relaxed and DFT didn't. Fixed settings of the search for hops, unless a run says otherwise: BFGS relaxes the defect's forms to 0.015 eV/Å or for 150 steps, whichever comes first. A band starts with 5 to 9 images between its ends, and has springs of 1 eV/Å² and the improved tangent. FIRE moves it to 0.3 eV/Å or for 25 steps, and then, with its top image climbing and looser limits for the others, to 0.04 eV/Å or for 80 steps. A band that passes a resting place is split there. A top image that hasn't settled is then moved on its own, by BFGS. A hop is given up if its ends relax to other places, if over 0.12 eV/Å is left on its top image, or if an atom jumps over 2.2 Å between images. In a larger cell BFGS relaxes each form and saddle to 0.01 eV/Å or for 110 steps, with a saddle kept from moving along its band. Any band still running 120 minutes into the search is stopped, and so is any relaxation at 180 minutes. Within one search, any second potential only recalculates the energies, with no atom moved, and its figures aren't given here."]}, "run_times": {"this_calculation": ["The learned potential PET-MAD, relaxations and nudged elastic bands for an interstitial's hops (65 atoms, at least 1 path, minima and saddles relaxed again with 257 atoms): 6.4 min on 16 vCPUs (Intel Xeon).", "The learned potential PET-OMat, relaxations and nudged elastic bands for an interstitial's hops (65 atoms, at least 2 paths, minima and saddles relaxed again with 257 atoms): 19 min on 16 vCPUs (AMD EPYC).", "Together these used 6.8 vCPU-hours."]}}